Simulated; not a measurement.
{"formula": "Na2NbO2(AsO4)", "space_group": "C2/c", "property": "Bader charges", "method": {"name": "r²SCAN, with Bader's analysis of the density", "program": "our DFT code", "known_error": "In our tests on over 100 crystals, our DFT code's and VASP's mean charges of an element differed by 0.01 e in the median, and by about 0.3 e at most, in perchlorates, where our DFT code's match a calculation with all the electrons."}, "notes": ["Sites are numbered by element in the order of the structure's list, and are given only where an element's atoms differ by 0.05 e or more.", "A Bader charge is not an oxidation state: in a salt it's usually smaller, and in an alloy it also counts how the atoms share the space.", "Our own script averages the atoms' charges, and gives any maximum of the density on a bond between two like atoms of a non-metal or metalloid to those atoms.", "The remaining notes are on the crystal's structure and ground state.", "In a wide-gap oxide of Ti, V, Nb, Ta, Mo or W, the gap in r²SCAN is typically 0 to 15% below the measured edge of absorption, by our tests."], "structure": {"cell": {"a": 14.528, "b": 10.821, "c": 7.299, "beta": 108.58}, "sites": [["Na", "4e", 0, 0.0068, 0.25], ["Na", "4e", 0, 0.456, 0.25], ["Na", "8f", 0.1414, 0.2107, 0.0614], ["Nb", "8f", 0.2104, 0.4989, 0.6124], ["As", "8f", 0.1281, 0.1887, 0.5472], ["O", "8f", 0.0167, 0.1426, 0.5283], ["O", "8f", 0.0991, 0.419, 0.0578], ["O", "8f", 0.1324, 0.3433, 0.5048], ["O", "8f", 0.1615, 0.1188, 0.3706], ["O", "8f", 0.2039, 0.1581, 0.7756], ["O", "8f", 0.2392, 0.4496, 0.8743]], "relaxed_in": "r²SCAN", "starting_structure": "a measured one from the Crystallography Open Database"}, "values": {"mean_charges_e": {"Na": 0.9, "Nb": 2.85, "As": 2.83, "O": -1.25}, "charges_of_unlike_sites_e": {"O1": -1.29, "O2": -1.12, "O3": -1.27, "O4": -1.3, "O5": -1.28, "O6": -1.22}, "mean_basin_volumes_Å3": {"Na": 8.8, "Nb": 9.3, "As": 8.0, "O": 16.6}}, "ground_state": {"method": "r²SCAN", "program": "our DFT code", "energy_above_hull_meV_per_atom": 0, "magnetic_order": "none"}, "run_times": {"this_property": ["Our DFT code, r²SCAN single point with Bader charges (40 atoms, 75 k-points): 32 s on 16 vCPUs (AMD EPYC)."]}}